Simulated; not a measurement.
{"formula": "K4P2O7", "space_group": "P6_3/mmc", "property": "surface energy and band edges", "of": {"face": "(1 0 -1 3)", "terminations": ["2 O, with KP (out of KPO) at 0.79 Å, K2O at 1.37 Å, O at 1.52 Å, K at 1.67 Å, O at 1.82 Å, KO (out of K2O) at 1.99 Å and KPO at 2.52 Å beneath it as cut", "K (out of K2O), with O (out of KPO) at 1.05 Å, 2 O at 1.50 Å, P at 1.71 Å and K at 2.04 Å beneath it as cut"]}, "method": {"name": "r²SCAN on a slab", "program": "dft"}, "notes": ["The cut isn't flat, but goes round some atoms.", "The cut breaks 24.5 K–O (2.59 to 3.42 Å), 1.6 K–P (3.30 Å) and 0.8 P–O (1.61 Å) bonds per nm², for the two new faces together.", "The slab's two sides differ, so its energy and stress are their means, and any pair of numbers is in the order of the terminations.", "The slab is bare and stoichiometric. A learned potential (PET-OMat) chose its cut.", "The remaining notes are on the crystal's structure and ground state.", "A real form can lie above another if it is made at high pressure or temperature. DFT can also misrank two forms, as r²SCAN puts rutile above anatase, and hcp Co above bcc.", "The gap in r²SCAN is typically 20 to 30% too narrow, by our tests."], "caution": "Some of these results are doubtful; see the notes after them.", "values": {"mean_surface_energy_J_per_m2": null, "ionisation_energy_eV": null, "electron_affinity_eV": null}, "structure": {"cell": {"a": 5.917, "c": 14.882}, "sites": [["K", "2a", 0, 0, 0], ["K", "2b", 0, 0, 0.25], ["K", "4f", "1/3", "2/3", 0.5794], ["P", "4f", "1/3", "2/3", 0.1421], ["O", "2c", "1/3", "2/3", 0.25], ["O", "12k", 0.1909, 0.3818, 0.1136]], "relaxed_in": "r²SCAN", "starting_structure": "a measured one from the Crystallography Open Database", "slab": {"atoms": 130, "thickness_A": 17.8, "surface_cell": {"a": 5.92, "b": 21.6, "gamma": 82.1}}}, "ground_state": {"method": "r²SCAN", "program": "dft", "energy_above_hull_meV_per_atom": 23, "magnetic_order": "none"}, "notes_on_the_results": {"notes": ["As cut, the slab has an electric field inside, from a polar cut or from charge that passes between its sides, and it wasn't relaxed. Another termination of this face needn't have one. Such a field tilts a slab's levels, and makes its energy depend on its thickness. So its figures are unreliable, and none is given as a value.", "The remaining notes are on the crystal's structure and ground state.", "The crystal lies 23 meV per atom above another structure of this formula, one built by analogy with a form of K₃LiP₂O₇, in space group C2."], "on_the_method": {"known_error": "None applies, since it gives no value."}}, "run_times": {"this_property": ["The learned potential PET-OMat, first guess at the structure, which DFT may not use (26 atoms): 8 s on 4 vCPUs (AMD EPYC).", "The learned potential PET-OMat, screening and relaxations of candidate slabs, 6 runs: from 11 s (at most 128 atoms) to 21 min (at most 128 atoms, 9 faces) on 16 vCPUs (AMD EPYC), summing to 55 min.", "r²SCAN relaxation in a fixed cell, 5 runs (cell with vacuum): from 33 s (52 atoms, 6 k-points, 4 steps) to 3.8 min (130 atoms, 2 k-points, 17 steps) on 16 vCPUs (AMD EPYC), summing to 7.0 min.", "r²SCAN single point, 16 runs: from 28 s (52 atoms, 8 k-points, cell with vacuum) to 16 min (182 atoms, 18 k-points, cell with vacuum) on 16 vCPUs (AMD EPYC), summing to 64 min.", "r²SCAN single point, 5 runs: from 21 s (26 atoms, 40 k-points) to 38 s (52 atoms, 3 k-points, cell with vacuum) on 4 vCPUs (AMD EPYC), summing to 2.5 min.", "r²SCAN single point with band energies, 2 runs (78 atoms, 8 k-points, bands at 18 k-points, cell with vacuum): 60 s to 1.8 min each on 16 vCPUs (AMD EPYC).", "r²SCAN single point with band energies (26 atoms, 32 k-points, bands at 1 k-point): 16 s on 4 vCPUs (AMD EPYC).", "HSE06 single point, 3 runs: from 15 s (26 atoms, 32 k-points) to 73 s (52 atoms, 3 k-points, cell with vacuum) on 16 vCPUs (AMD EPYC), summing to 2.3 min.", "Together these used 35 vCPU-hours.", "These runs were for 6 cuts of its faces together."]}}